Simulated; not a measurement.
{"formula": "CaAgZn", "space_group": "C2/m", "property": "orbital make-up of the electronic states", "method": {"name": "r²SCAN, with Löwdin's projections of the states", "program": "our DFT code", "known_error": "In our tests on 61 crystals, our DFT code and VASP agreed within 0.05 eV on a centre and 1 point on a share nine times in ten, but another choice of orbitals often changes a share by 10 to 60% of itself, and typically moves a centre by 0.1 eV, or by 0.3 for an early metal's d and 0.7 for a metal's p."}, "notes": ["Our DFT code projects the states on free atoms' orbitals, made orthogonal by Löwdin's method, and our own script averages over energy, so counts and shares are approximate.", "A shell's centre is the mean energy of the middle 80% of its filled states, over all its element's atoms, and its marks are the means around their 10% and 90% points. Its count includes its share of the bonds, so a formally empty shell has one too.", "In our tests against measurement (in arXiv:1505.05245 and arXiv:2007.11150), r²SCAN put the d states of Zn and Cd 1.6 to 3.2 eV too high.", "Energies are from the Fermi level, and states are counted down to −12 eV, or −17 for Zn 3d. A shell may have gaps between its marks, so its centre is a mean and needn't be a level. Weight in a distant band can pull a mark far out, and the centre too.", "Densities of states are of both spins, and are converged to about 5%, except beside narrow peaks and in dips. Those at the Fermi level are averaged over about 0.1 eV, so beside a steep edge they take in its tail.", "The empty d shell of Ca is projected on for the shares, and not for the counts.", "The d shell of Ca is wide enough to take in part of the neighbours' states, so its weight at the Fermi level can be too high."], "caution": "Some of these results are doubtful; see the notes after them.", "values": {"filled_shells": {"Ag 4d": {"electrons_per_atom": 9.9, "centre_eV": -5.1, "lower_mark_eV": -5.8, "upper_mark_eV": -4.4}, "Zn 3d": {"electrons_per_atom": 10.0, "centre_eV": -7.44, "lower_mark_eV": -7.7, "upper_mark_eV": -7.1}}, "states_at_the_fermi_level_per_eV_per_atom": 0.54, "mean_states_per_eV_per_atom_in_ranges_from_the_fermi_level": {"−1.5 to 0 eV": 0.37, "−0.3 to 0 eV": 0.52, "0 to 0.3 eV": 0.56, "0 to 1.5 eV": 0.51}, "shares_at_the_fermi_level_percent": {"Ca 3d": 35, "Ag 4d": 2, "the rest": 63}, "states_at_the_fermi_level_per_eV_per_atom_of_its_element": {"Ca 3d": 0.57, "Ag 4d": 0.033, "Zn 3d": 0.005}}, "structure": {"cell": {"a": 10.657, "b": 4.596, "c": 7.346, "beta": 133.28}, "sites": [["Ca", "4i", 0.0513, 0, 0.3045], ["Ag", "4i", 0.3283, 0, 0.2627], ["Zn", "4i", 0.3421, 0, 0.8983]], "relaxed_in": "r²SCAN", "starting_structure": "a calculated one from the Materials Project"}, "ground_state": {"method": "r²SCAN", "program": "our DFT code", "energy_above_hull_meV_per_atom": 3, "magnetic_order": "none"}, "notes_on_the_results": {"notes": ["Within 1.5 eV of the Fermi level the density of states, per eV and atom and averaged over about 0.1 eV, is highest (0.57) at +0.15 eV. Within 1.5 eV of the Fermi level it is lowest (0.26) at −1.20 eV.", "The rest of the states lies in shells that aren't named, such as most elements' outer s, or in no orbital, as between the atoms. At the Fermi level it is so large that the named shells are a poor description. Most metals' empty p shells aren't projected on, so their neighbours' counts and shares take in part of that weight."]}, "run_times": {"this_property": ["Our DFT code, r²SCAN single point with density of states, 2 runs (6 atoms, 9×9×9 k-mesh, 17×17×17 k-mesh for the density of states): 41 to 55 s each on 16 vCPUs (AMD EPYC).", "Of these, the runs added for the analysis of the shells (methods run: r²SCAN) used 11 vCPU-minutes.", "Of these, the runs added for the analysis of the Fermi level (methods run: r²SCAN) used 15 vCPU-minutes.", "A calculation may also rest on runs that weren't added for it."]}}